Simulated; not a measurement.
{"material": "amorphous SiO₂/largely crystalline HfO₂ with an oxide layer of 50% Mo and 50% Y", "family": "dipole layers between amorphous silica and largely crystalline hafnia", "design": {"dopant": "Y", "codopant": "Mo", "share": 50}, "added_cations_1e14_per_cm2": {"Mo": 3.63, "Y": 3.63}, "method": "Learned potentials made this structure. NEP89 quenched the two films, and PET-MAD relaxed them, and then, with every mass set to 25 u, melted the middle of the stack at 5000 K, held it at 3200 K for 4.5 ps, cooled it to 1400 K in 9 ps and then to 100 K, and relaxed it. r²SCAN at 500 eV (PAW, Γ point, dipole correction) then relaxed it for up to 12 steps, towards 0.12 eV/Å. Atoms tagged 0 stayed where the potentials put them, and those tagged 2 moved as one body. The undoped stacks' and crystalline oxides' values were calculated beforehand in the DFT code, with the same PAW files. A threshold shift is the vacuum step of a blank, which is the same stack with a layer of HfO₂, less this stack's.", "check_against_measurements": "This method missed its check: for six elements, differences between mean shifts were 0.32 V off, where 0.25 was allowed and predicting no change gives 0.44. That supports a large change's direction, and not its size. The other quantities are unchecked. No measured shift was compared for Mo. Measured with Y alone, in other stacks: −0.14 V for 0.1 nm of its oxide, and −0.22 V for 0.7 nm (Zheng et al., IEEE Transactions on Electron Devices, 2022).", "limits": "There is no silicon channel, gate metal or fixed charge, and the layer was put at the interface by hand. The potentials have no explicit long-range electrostatics. PET-MAD's energies favour large dipoles more than r²SCAN's do, so it probably exaggerates differences between layers. The slab's free faces can set its gap. The melt's height is fixed by an assumed volume for each oxide, which the added thickness mostly repeats.", "note": "This is one small glass. Its step scatters from glass to glass by 0.6 to 1.2 V, depending on the layer, so only the mean of many is a prediction. A state's shares are as the DFT code divides it among the atoms, and another division would give other shares.", "zero_of_the_shifts": "The blank only adds HfO₂ to HfO₂, which should shift nothing, yet its vacuum step lies 0.26 ± 0.05 V from that of the stack with no layer, for an unknown cause. So the zero of these shifts is unsure by about that much, and those from the blank were mostly more negative than the measured ones. This layer's mean shift is negative from the blank and positive from the stack with no layer, so the calculation doesn't show which way it moves a threshold.", "threshold_shift_of_all_cells_V": {"mean": -0.226, "standard_error": 0.074, "cells": 128, "mean_from_the_stack_with_no_layer": 0.039}, "r2SCAN": {"vacuum_step_hafnia_less_silica_eV": -2.219, "slab_gap_eV": 2.172, "highest_filled_state_shares": {"O": 0.93, "Si": 0.0, "Hf": 0.04, "Mo": 0.02, "Y": 0.0}, "lowest_empty_state_shares": {"O": 0.38, "Si": 0.0, "Hf": 0.04, "Mo": 0.58, "Y": 0.0}, "threshold_shift_V": 0.929, "largest_force_left_eV_per_angstrom": 0.064, "dopants": {"Mo": {"effective_coordination_number": 4.02, "oxygen_bond_angstrom": 1.793, "share_of_its_oxygens_on_Si": 0.05, "share_of_its_oxygens_on_Hf": 0.47}, "Y": {"effective_coordination_number": 4.96, "oxygen_bond_angstrom": 2.25, "share_of_its_oxygens_on_Si": 0.25, "share_of_its_oxygens_on_Hf": 0.5}}, "Si_O_Si_bridges": 46, "oxygens_on_one_Si": 4, "O_O_bonds": 0}, "structure_from_the_learned_potentials": {"cell_angstrom": [10.5, 10.5, 30.0], "elements": "O Si O Si O O O Si Si Si Si O O O O O O O Si O O O O O O O O Si Si O O O Si Si Si Si O O O O O Si O Si Si O O Si O O O Si Si Si O O Si O O O O O O O O O O Si Si O O Si O O O Hf Hf O O O O Hf Hf O O Hf O O O Hf Hf O Hf O O O O O O Hf Hf Hf O Hf Hf O O O O O O O O O Hf Hf Hf O O O O Hf Hf O O O Hf O O Hf O Hf Hf O Hf O O O O Hf O O O O O O O Mo O O Mo O Mo Y O O Y O O O Y O O O Y O Mo O O O", "tags": "00011100100010000111001100100010110000110000111000011111110011111011111012211122112222122111112111222211121111111112222122222211112121212212222211111111111111111111111111", "positions_angstrom": [[5.39, 8.342, 5.739], [2.246, 3.444, 5.823], [2.34, 6.485, 7.807], [2.407, 8.931, 11.443], [9.131, 5.163, 10.645], [6.21, 9.254, 12.669], [1.194, 2.421, 5.105], [0.856, 8.887, 6.321], [7.856, 4.355, 9.992], [4.861, 2.137, 6.437], [2.404, 6.354, 6.178], [0.125, 1.775, 7.43], [9.636, 9.449, 10.248], [1.341, 10.381, 5.884], [5.27, 7.155, 8.054], [6.27, 3.005, 6.449], [5.158, 4.375, 8.298], [3.276, 3.697, 9.836], [1.662, 1.312, 11.127], [5.636, 6.735, 12.342], [3.773, 2.955, 5.53], [7.704, 4.504, 8.333], [8.979, 9.417, 12.801], [3.241, 4.84, 15.12], [3.962, 6.274, 5.809], [1.108, 8.76, 7.919], [2.4, 8.076, 10.066], [6.443, 4.4, 7.302], [5.823, 9.786, 6.353], [7.312, 9.922, 5.764], [7.336, 0.267, 10.115], [1.628, 7.661, 5.583], [5.659, 5.125, 12.205], [6.935, 1.721, 10.722], [0.986, 2.712, 8.41], [5.941, 8.342, 8.91], [6.418, 5.698, 6.31], [5.719, 9.681, 7.981], [2.636, 0.015, 11.179], [0.899, 8.791, 12.151], [4.353, 1.982, 7.988], [0.433, 1.247, 5.927], [5.031, 0.62, 5.879], [8.786, 10.09, 6.316], [10.138, 9.799, 11.741], [5.226, 8.45, 10.341], [3.632, 8.433, 12.368], [1.553, 7.498, 8.82], [9.752, 8.802, 6.053], [9.444, 0.815, 5.465], [1.853, 4.984, 5.488], [2.772, 4.005, 11.342], [0.172, 5.144, 10.108], [5.199, 8.224, 11.947], [0.235, 0.803, 11.728], [2.271, 2.572, 11.956], [7.509, 9.328, 13.648], [5.524, 2.32, 10.165], [0.121, 3.906, 9.057], [8.699, 10.322, 7.932], [7.546, 8.29, 9.167], [6.53, 4.837, 10.834], [6.373, 4.566, 13.554], [0.353, 6.599, 9.423], [1.494, 1.725, 9.578], [2.088, 3.343, 7.422], [1.412, 4.937, 11.184], [8.311, 9.728, 9.364], [4.583, 3.099, 9.12], [8.083, 2.772, 10.237], [6.824, 1.639, 12.289], [5.295, 6.881, 6.453], [3.778, 0.777, 20.183], [7.709, 0.544, 24.891], [7.381, 9.294, 23.077], [4.526, 5.573, 20.773], [10.001, 9.483, 20.799], [2.911, 6.485, 20.263], [10.15, 0.549, 24.84], [4.852, 9.3, 22.881], [5.699, 4.37, 16.371], [9.857, 5.458, 17.038], [1.018, 4.044, 23.366], [2.458, 4.042, 24.893], [4.899, 7.548, 24.839], [8.854, 5.794, 24.466], [0.795, 4.077, 21.283], [7.709, 4.044, 24.895], [2.131, 2.294, 23.078], [10.306, 2.403, 20.57], [6.914, 7.488, 19.223], [0.031, 7.393, 16.839], [7.333, 4.311, 19.412], [6.032, 0.495, 21.244], [2.459, 0.543, 24.892], [6.333, 2.504, 19.242], [5.849, 9.269, 19.114], [8.996, 0.788, 20.551], [7.381, 2.295, 23.079], [3.603, 5.793, 24.467], [3.604, 9.292, 24.466], [6.268, 4.045, 23.368], [0.3, 5.925, 18.982], [9.995, 5.606, 20.8], [1.709, 7.388, 19.058], [2.131, 9.294, 23.078], [3.079, 9.166, 15.557], [8.505, 8.857, 19.565], [7.746, 7.89, 14.334], [4.569, 2.315, 14.831], [5.772, 5.751, 19.166], [6.101, 4.107, 21.283], [9.095, 5.818, 15.224], [3.668, 3.811, 20.469], [4.96, 2.416, 20.756], [1.018, 0.544, 23.367], [8.855, 2.294, 24.468], [10.15, 4.049, 24.836], [10.104, 2.301, 22.882], [7.688, 7.626, 17.36], [7.709, 7.544, 24.892], [1.019, 7.544, 23.364], [8.854, 9.294, 24.467], [2.458, 7.542, 24.89], [10.103, 9.303, 22.881], [10.102, 5.803, 22.881], [4.77, 9.408, 20.769], [9.488, 1.552, 13.946], [8.808, 3.846, 20.725], [9.291, 8.874, 17.479], [2.131, 5.792, 23.078], [1.108, 2.68, 17.435], [6.268, 7.544, 23.366], [5.738, 7.587, 21.148], [6.268, 0.543, 23.366], [10.056, 3.031, 18.653], [7.381, 5.793, 23.08], [10.15, 7.549, 24.837], [0.753, 4.278, 16.443], [3.604, 2.293, 24.468], [4.853, 2.3, 22.884], [4.899, 4.048, 24.839], [4.9, 0.545, 24.838], [4.852, 5.802, 22.882], [0.316, 1.315, 16.302], [1.762, 7.038, 14.527], [0.582, 9.352, 18.964], [9.175, 0.972, 15.51], [2.903, 9.0, 19.988], [8.048, 2.268, 15.989], [4.14, 3.645, 15.936], [4.077, 4.624, 12.09], [3.12, 7.486, 15.617], [10.101, 7.617, 14.49], [8.163, 6.223, 20.183], [2.591, 0.226, 17.682], [6.882, 6.131, 15.394], [9.69, 9.512, 15.565], [1.544, 1.905, 19.389], [8.499, 0.189, 17.477], [6.672, 2.352, 14.202], [7.403, 0.101, 14.639], [8.068, 4.872, 17.695], [2.783, 7.113, 17.42], [7.327, 0.513, 19.191], [4.831, 7.072, 15.273], [2.204, 0.188, 19.309], [0.932, 0.408, 21.213], [3.156, 3.007, 17.329], [0.41, 7.574, 21.107]]}, "structure_after_r2SCAN": {"cell_angstrom": [10.5, 10.5, 30.0], "elements": "O Si O Si O O O Si Si Si Si O O O O O O O Si O O O O O O O O Si Si O O O Si Si Si Si O O O O O Si O Si Si O O Si O O O Si Si Si O O Si O O O O O O O O O O Si Si O O Si O O O Hf Hf O O O O Hf Hf O O Hf O O O Hf Hf O Hf O O O O O O Hf Hf Hf O Hf Hf O O O O O O O O O Hf Hf Hf O O O O Hf Hf O O O Hf O O Hf O Hf Hf O Hf O O O O Hf O O O O O O O Mo O O Mo O Mo Y O O Y O O O Y O O O Y O Mo O O O", "tags": "00011100100010000111001100100010110000110000111000011111110011111011111012211122112222122111112111222211121111111112222122222211112121212212222211111111111111111111111111", "positions_angstrom": [[5.39, 8.342, 5.739], [2.246, 3.444, 5.823], [2.34, 6.485, 7.807], [2.391, 8.936, 11.435], [9.124, 5.159, 10.627], [6.19, 9.272, 12.623], [1.194, 2.421, 5.105], [0.856, 8.887, 6.321], [7.846, 4.359, 9.988], [4.861, 2.137, 6.437], [2.404, 6.354, 6.178], [0.125, 1.775, 7.43], [9.613, 9.444, 10.266], [1.341, 10.381, 5.884], [5.27, 7.155, 8.054], [6.27, 3.005, 6.449], [5.158, 4.375, 8.298], [3.268, 3.692, 9.824], [1.655, 1.311, 11.122], [5.61, 6.744, 12.381], [3.773, 2.955, 5.53], [7.704, 4.504, 8.333], [8.975, 9.437, 12.834], [2.965, 4.919, 15.162], [3.962, 6.274, 5.809], [1.108, 8.76, 7.919], [2.399, 8.064, 10.071], [6.443, 4.4, 7.302], [5.823, 9.786, 6.353], [7.312, 9.922, 5.764], [7.329, 0.278, 10.126], [1.628, 7.661, 5.583], [5.634, 5.133, 12.196], [6.922, 1.732, 10.729], [0.986, 2.712, 8.41], [5.941, 8.342, 8.91], [6.418, 5.698, 6.31], [5.719, 9.681, 7.981], [2.629, 0.014, 11.161], [0.889, 8.797, 12.139], [4.353, 1.982, 7.988], [0.433, 1.247, 5.927], [5.031, 0.62, 5.879], [8.786, 10.09, 6.316], [10.127, 9.802, 11.748], [5.207, 8.422, 10.333], [3.614, 8.442, 12.371], [1.553, 7.498, 8.82], [9.752, 8.802, 6.053], [9.444, 0.815, 5.465], [1.853, 4.984, 5.488], [2.76, 3.998, 11.324], [0.165, 5.146, 10.094], [5.173, 8.224, 11.934], [0.228, 0.804, 11.722], [2.274, 2.567, 11.952], [7.471, 9.348, 13.618], [5.512, 2.33, 10.172], [0.121, 3.906, 9.057], [8.699, 10.322, 7.932], [7.54, 8.299, 9.179], [6.527, 4.856, 10.844], [6.307, 4.562, 13.562], [0.347, 6.603, 9.42], [1.491, 1.728, 9.579], [2.088, 3.343, 7.422], [1.402, 4.927, 11.169], [8.302, 9.739, 9.367], [4.58, 3.099, 9.113], [8.068, 2.78, 10.244], [6.804, 1.674, 12.299], [5.295, 6.881, 6.453], [3.57, 0.832, 20.293], [7.434, 0.59, 24.998], [7.106, 9.34, 23.184], [4.289, 5.646, 20.848], [9.719, 9.517, 20.908], [2.748, 6.587, 20.208], [9.874, 0.595, 24.947], [4.577, 9.347, 22.988], [5.474, 4.502, 16.368], [9.687, 5.535, 17.203], [0.743, 4.09, 23.473], [2.183, 4.089, 25.0], [4.624, 7.595, 24.946], [8.579, 5.841, 24.573], [0.532, 4.122, 21.406], [7.434, 4.09, 25.002], [1.856, 2.34, 23.186], [10.039, 2.445, 20.69], [6.688, 7.536, 19.28], [-0.054, 7.483, 17.16], [7.101, 4.367, 19.497], [5.791, 0.528, 21.351], [2.184, 0.59, 24.999], [6.109, 2.554, 19.343], [5.602, 9.309, 19.198], [8.734, 0.815, 20.706], [7.106, 2.342, 23.186], [3.328, 5.84, 24.574], [3.329, 9.339, 24.573], [5.993, 4.092, 23.475], [0.168, 5.908, 19.126], [9.778, 5.668, 20.899], [1.454, 7.512, 19.071], [1.856, 9.34, 23.185], [3.422, 9.582, 15.656], [8.235, 8.925, 19.674], [7.676, 7.924, 14.337], [4.325, 2.418, 14.849], [5.554, 5.798, 19.247], [5.876, 4.164, 21.389], [9.027, 5.962, 15.376], [3.45, 3.872, 20.581], [4.744, 2.479, 20.856], [0.742, 0.591, 23.474], [8.58, 2.341, 24.575], [9.874, 4.096, 24.944], [9.828, 2.348, 22.989], [7.54, 7.649, 17.458], [7.434, 7.59, 24.999], [0.743, 7.591, 23.471], [8.579, 9.34, 24.574], [2.183, 7.589, 24.998], [9.827, 9.35, 22.988], [9.827, 5.849, 22.988], [4.536, 9.444, 20.855], [9.6, 1.412, 13.994], [8.583, 3.908, 20.788], [9.084, 8.963, 17.597], [1.856, 5.839, 23.185], [0.939, 2.667, 17.601], [5.993, 7.591, 23.474], [5.511, 7.636, 21.253], [5.992, 0.59, 23.473], [9.799, 2.846, 18.764], [7.106, 5.84, 23.187], [9.874, 7.596, 24.944], [0.527, 4.282, 16.657], [3.328, 2.34, 24.575], [4.578, 2.346, 22.991], [4.624, 4.095, 24.946], [4.624, 0.592, 24.946], [4.577, 5.849, 22.99], [0.102, 1.354, 16.444], [1.758, 7.546, 14.759], [0.295, 9.446, 19.104], [9.048, 1.003, 15.527], [2.617, 9.107, 20.147], [7.922, 2.361, 15.822], [3.909, 3.756, 15.961], [4.06, 4.63, 12.072], [3.184, 7.918, 15.773], [10.04, 7.724, 14.619], [7.955, 6.285, 20.245], [2.178, 0.384, 17.868], [6.778, 6.141, 15.337], [9.54, 9.529, 15.692], [1.404, 2.071, 19.627], [8.234, 0.248, 17.532], [6.408, 2.307, 14.206], [7.321, 0.127, 14.6], [7.921, 4.853, 17.804], [2.729, 7.582, 17.538], [7.096, 0.562, 19.283], [4.767, 7.185, 15.384], [1.927, 0.309, 19.54], [0.689, 0.443, 21.302], [2.976, 3.097, 17.377], [0.176, 7.626, 21.219]]}, "run_times": ["melt and quench of 2 cells with the learned potential PET-MAD, 64 runs (170 atoms): 2,051 to 5,493 s each on 4 vCPUs (AMD EPYC, Intel Xeon).", "r²SCAN relaxation, 128 runs (170 atoms): 131 to 1,350 s each on 16 vCPUs (AMD EPYC, Intel Xeon).", "HSE06 single point, 4 runs (170 atoms): 487 to 845 s each on 16 vCPUs (AMD EPYC, Intel Xeon)."]}